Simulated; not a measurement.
{"formula": "Ag2W2O7", "space_group": "P-1", "property": "Bader charges", "method": {"name": "r²SCAN, with Bader's analysis of the density", "program": "our DFT code", "known_error": "In our tests on over 100 crystals, our DFT code's and VASP's mean charges of an element differed by 0.01 e in the median, and by about 0.3 e at most, in perchlorates, where our DFT code's match a calculation with all the electrons."}, "notes": ["Sites are numbered by element in the order of the structure's list, and are given only where an element's atoms differ by 0.05 e or more.", "A Bader charge is not an oxidation state: in a salt it's usually smaller, and in an alloy it also counts how the atoms share the space.", "Our own script averages the atoms' charges, and gives any maximum of the density on a bond between two like atoms of a non-metal or metalloid to those atoms.", "The values leave out spin–orbit coupling.", "The remaining notes are on the crystal's structure and ground state.", "r²SCAN puts Cu's and Ag's filled d levels too high, so such a compound's gap is typically 0.8 to 1.5 eV too narrow, and can close."], "structure": {"cell": {"a": 6.014, "b": 7.084, "c": 7.605, "alpha": 72.56, "beta": 85.53, "gamma": 76.52}, "sites": [["Ag", "2i", 0.2215, 0.2131, 0.2452], ["Ag", "2i", 0.2236, 0.835, 0.539], ["W", "2i", 0.2253, 0.7906, 0.046], ["W", "2i", 0.2322, 0.2465, 0.7239], ["O", "2i", 0.0733, 0.7865, 0.2953], ["O", "2i", 0.1075, 0.1426, 0.0018], ["O", "2i", 0.1655, 0.5053, 0.6983], ["O", "2i", 0.277, 0.5361, 0.0684], ["O", "2i", 0.2986, 0.9017, 0.8046], ["O", "2i", 0.3424, 0.2271, 0.5052], ["O", "2i", 0.482, 0.8159, 0.1535]], "relaxed_in": "r²SCAN", "starting_structure": "a calculated one from the Alexandria database"}, "values": {"mean_charges_e": {"Ag": 0.74, "W": 3.05, "O": -1.08}, "charges_of_unlike_sites_e": {"O1": -1.16, "O2": -1.22, "O3": -0.97, "O4": -0.92, "O5": -1.12, "O6": -1.03, "O7": -1.15}, "mean_basin_volumes_Å3": {"Ag": 18.1, "W": 9.3, "O": 13.6}}, "ground_state": {"method": "r²SCAN", "program": "our DFT code", "energy_above_hull_meV_per_atom": 0, "magnetic_order": "none"}, "run_times": {"this_property": ["Our DFT code, r²SCAN single point with Bader charges (22 atoms, 140 k-points): 21 s on 16 vCPUs (AMD EPYC)."]}}